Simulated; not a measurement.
{"formula": "MnPdGe", "space_group": "P-62m", "property": "surface energy and work function", "of": {"face": "(0 0 0 1)", "terminations": ["Pd3Ge2, with Mn3Ge at 1.83 Å beneath it as cut", "Mn3Ge, with Pd3Ge2 at 1.83 Å beneath it as cut"]}, "method": {"name": "r²SCAN on a slab", "program": "dft", "known_error": "In our r²SCAN tests on four faces of Fe and Ni, work functions were 0.25 to 1.0 eV too low, and Fe's mean surface energy matched measurement; other magnets' are untested."}, "notes": ["The slab was started in the crystal's magnetic order, and no other was tried at the face.", "The surface stress is rough: in our test on one face of a metal, it went from 0.8 to 1.9 N/m with the mesh and the thickness.", "The moments are sizes, for each element's outermost atoms, however deep those lie. Each is within a sphere whose radius is about 0.4 of its atom's shortest bond, so a change in that bond at the face changes the value by that alone.", "The cut breaks 23.7 Mn–Pd (2.84 to 3.00 Å), 15.8 Mn–Ge (2.71 Å) and 7.9 Pd–Ge (2.51 Å) bonds per nm², for the two new faces together.", "The slab's two sides differ, so its energy and stress are their means, and any pair of numbers is in the order of the terminations.", "The slab is bare and stoichiometric. A learned potential (PET-OMat) chose its cut and starting positions, from which r²SCAN relaxed it, with its middle held. A reconstruction may have been missed, and no other thickness was tried.", "The remaining notes are on the crystal's structure and ground state.", "r²SCAN can give a metal moments that are too large, or that the real one lacks, and can choose the wrong order.", "r²SCAN's large moments on Mn made several metals' volumes over 5% too large in our tests."], "values": {"mean_surface_energy_J_per_m2": 1.37, "work_function_eV": [4.84, 3.92], "mean_tensile_surface_stress_averaged_over_directions_N_per_m": 0.3, "outer_atoms_move_out_from_slab_middle_A": [{"Pd": -0.13, "Ge": 0.11}, {"Mn": -0.24, "Ge": 0.31}], "moment_within_spheres_of_topmost_atoms_μB": [{"Mn": 3.94}, {"Mn": 4.13}], "their_moment_within_spheres_in_the_crystal_μB": [{"Mn": 3.9}, {"Mn": 3.9}]}, "structure": {"cell": {"a": 6.617, "c": 3.653}, "sites": [["Mn", "3f", 0.4112, 0, 0], ["Pd", "3g", 0.7396, 0, 0.5], ["Ge", "1a", 0, 0, 0], ["Ge", "2d", "1/3", "2/3", 0.5]], "relaxed_in": "r²SCAN", "starting_structure": "a measured one from the Crystallography Open Database", "slab": {"atoms": 27, "thickness_A": 11.0, "surface_cell": {"a": 6.62, "b": 6.62, "gamma": 120.0}}}, "ground_state": {"method": "r²SCAN", "program": "dft", "energy_above_hull_meV_per_atom": 0, "magnetic_order": "ferromagnetic"}, "run_times": {"this_property": ["The learned potential PET-OMat, first guess at the structure, which DFT may not use (9 atoms): 8 s on 4 vCPUs (AMD EPYC).", "The learned potential PET-OMat, screening and relaxations of candidate slabs, 3 runs (at most 96 atoms): from 21 s (1 face) to 2.9 min (11 faces) on 16 vCPUs (Intel Xeon), summing to 4.2 min.", "r²SCAN relaxation in a fixed cell, 3 runs (spin-polarised, cell with vacuum): from 65 s (27 atoms, 36 k-points, 5 steps) to 3.1 min (45 atoms, 25 k-points, 5 steps) on 16 vCPUs (AMD EPYC), summing to 5.8 min.", "r²SCAN single point (45 atoms, 64 k-points, spin-polarised, cell with vacuum): 9 s on one H100 GPU.", "r²SCAN single point (9 atoms, 1,728 k-points, spin-polarised): 5.2 min on 4 vCPUs (Intel Xeon 6975P-C).", "r²SCAN single point, 4 runs (spin-polarised): from 25 s (9 atoms, 1,458 k-points) to 97 s (18 atoms, 135 k-points, cell with vacuum) on 16 vCPUs (AMD EPYC), summing to 4.8 min.", "Together these used 4.3 vCPU-hours and 9 s of an H100.", "These runs were for 3 cuts of its faces together."]}}